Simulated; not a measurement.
{"material": "Zn₀.₈₁₂₅Mg₀.₁₈₇₅S₀.₁₂₅Se₀.₈₇₅/In₀.₇₅Al₀.₂₅P on GaAs(110)", "family": "junctions between semiconductors of different families", "design": {"substrate": "GaAs", "face": "110", "first": "Zn0.8125Mg0.1875S0.125Se0.875", "second": "In0.75Al0.25P"}, "junction": "Zn₀.₈₁₂₅Mg₀.₁₈₇₅S₀.₁₂₅Se₀.₈₇₅/In₀.₇₅Al₀.₂₅P on GaAs(110)", "substrate": "GaAs", "face": "110", "method": "VASP. Each layer is strained to the substrate's lattice and relaxed in r²SCAN+rVV10. Its band edges are HSE06's, plus the shift that spin–orbit coupling gives the valence edge in r²SCAN. A superlattice of the two, relaxed in r²SCAN, lines them up. An alloy's conduction edge is the centre of its lowest unfolded valley. Its valence edge comes from the centre of its cell's three top levels, split again by the standard three-band formula, with its parents' calculated splitting under this strain and the cell's own strength of spin–orbit coupling.", "check_against_measurements": {"summary": "Against 14 measured junctions between families, the barrier for holes missed by 0.38 eV on average and by up to 0.75. Ten have germanium or its tin alloy as one side, six of them from one laboratory, and all ten steps came out too large in size. Only two join a III–V to a II–VI, and both came out about 0.2 eV too small. The other two, with silicon and copper chloride, came out 0.6 eV too small, and silicon-rich layers were left out of these rules after that was seen. Ten were measured on (001), where the offset depends on the interface's make-up, and all were calculated on (110). Barriers for electrons missed by 0.34 on average, their changes were no better than predicting none, and the gaps weren't scored.", "properties": {"barrier for holes": {"bar": "missed, with values 0.38 eV off on average against a bar of 0.34, though its error in a change is 0.17 where predicting no change has 0.49", "least_change_taken_as_resolved": "0.65 eV"}}, "failed": {"barrier for electrons": "an error in a change of 0.34 eV, against a bar of 0.17 and 0.33 for predicting no change"}}, "limits": "The atoms are at rest and the interfaces abrupt. Each layer is taken as coherent and uniform, whether or not it could be grown so. This method's gaps are mostly too small, by up to about 0.3 eV in cubic III–V compounds, 0.5 in cubic II–VI ones and 0.9 in ZnO, so it can close a narrow gap that is really open. Real interfaces between families mix and dope each other, which is left out. Against the centre of the top levels in cells of 256 atoms, in r²SCAN without spin–orbit coupling, an alloy's valence edge was mostly within 0.04 eV, but up to 0.12 too low in alloys of very unlike anions, whose highest, partly localised level lay up to 0.18 above it. The small cell also mixes the valleys, so the conduction edge can lie 0.3 eV above the cell's lowest level, and is then uncertain by about 0.1.", "definition": "A barrier is the step in energy that a carrier meets in passing from the first layer into the second, as the mean of the superlattice's two interfaces. For electrons it is the second layer's conduction edge less the first's, and for holes the first layer's valence edge less the second's.", "barriers_eV": {"HSE06": {"electrons": 0.031, "holes": -0.77}, "HSE06 with spin–orbit coupling": {"electrons": 0.031, "holes": -0.668}}, "alignment_as_calculated": "of type II, with electrons in the first layer and holes in the second, whose edges lie 1.90 eV apart, though its smaller barrier is near enough to zero for the method's error to change the type", "first_layer": {"material": "Zn0.8125Mg0.1875S0.125Se0.875", "cell": "one special quasirandom structure of 32 atoms", "unstrained_a_by_Vegards_law_A": 5.666, "mean_strain_in_plane_percent": -0.26, "strain_along_growth_axis_percent": 0.24, "mean_tensile_stress_in_plane_GPa": -0.3, "mean_bond_lengths_A": {"Mg–S": 2.437, "Mg–Se": 2.534, "Zn–S": 2.357, "Zn–Se": 2.447}, "band_gap_eV": {"HSE06": 2.675, "HSE06 with spin–orbit coupling": 2.563}, "HSE06_valleys_above_conduction_edge_eV": {"Γ": [0.0], "X": [1.2, 1.23, 1.2], "L": [1.28, 1.27, 1.24, 1.25], "Δ": [1.34, 1.37, 1.33]}, "splitting_of_top_two_valence_bands_from_its_parents_under_this_strain_eV": 0.018, "small_cells_own_highest_level_above_the_valence_edge_eV": 0.001, "structure_before_relaxing": {"cell_A": [[7.992, 0.0, 0.0], [0.0, 11.302, 0.0], [0.0, 0.0, 8.026]], "symbols": ["Zn", "Se", "Zn", "S", "Zn", "Se", "Zn", "Se", "Zn", "Se", "Zn", "Se", "Zn", "Se", "Zn", "Se", "Zn", "Se", "Zn", "Se", "Mg", "S", "Mg", "Se", "Zn", "Se", "Zn", "Se", "Mg", "Se", "Zn", "Se"], "positions_A": [[0.0, 0.0, 1.003], [0.0, 1.413, 3.01], [1.998, 2.826, 3.01], [1.998, 4.238, 1.003], [0.0, 0.0, 5.016], [0.0, 1.413, 7.022], [1.998, 2.826, 7.022], [1.998, 4.238, 5.016], [0.0, 5.651, 1.003], [0.0, 7.064, 3.01], [1.998, 8.476, 3.01], [1.998, 9.889, 1.003], [0.0, 5.651, 5.016], [0.0, 7.064, 7.022], [1.998, 8.476, 7.022], [1.998, 9.889, 5.016], [3.996, 0.0, 1.003], [3.996, 1.413, 3.01], [5.994, 2.826, 3.01], [5.994, 4.238, 1.003], [3.996, 0.0, 5.016], [3.996, 1.413, 7.022], [5.994, 2.826, 7.022], [5.994, 4.238, 5.016], [3.996, 5.651, 1.003], [3.996, 7.064, 3.01], [5.994, 8.476, 3.01], [5.994, 9.889, 1.003], [3.996, 5.651, 5.016], [3.996, 7.064, 7.022], [5.994, 8.476, 7.022], [5.994, 9.889, 5.016]]}, "structure_after_relaxing": {"cell_A": [[7.992, 0.0, 0.0], [0.0, 11.302, 0.0], [0.0, 0.0, 8.032]], "symbols": ["Zn", "Se", "Zn", "S", "Zn", "Se", "Zn", "Se", "Zn", "Se", "Zn", "Se", "Zn", "Se", "Zn", "Se", "Zn", "Se", "Zn", "Se", "Mg", "S", "Mg", "Se", "Zn", "Se", "Zn", "Se", "Mg", "Se", "Zn", "Se"], "positions_A": [[0.016, -0.008, 1.009], [0.014, 1.409, 3.0], [1.976, 2.883, 2.942], [1.999, 4.234, 1.004], [0.021, -0.009, 5.016], [0.063, 1.371, 7.04], [2.027, 2.829, 7.13], [1.964, 4.163, 5.044], [0.078, 5.599, 1.007], [0.015, 7.038, 2.994], [1.977, 8.485, 2.991], [2.001, 9.897, 1.002], [0.025, 5.646, 5.02], [0.008, 7.027, 7.047], [1.974, 8.473, 7.045], [1.961, 9.834, 5.019], [3.974, 0.046, 0.955], [3.983, 1.475, 2.944], [6.017, 2.831, 2.985], [5.993, 4.295, 1.045], [3.973, 0.065, 5.072], [3.913, 1.429, 7.1], [5.94, 2.769, 7.061], [6.047, 4.212, 4.985], [3.918, 5.617, 1.009], [3.986, 7.116, 2.932], [6.017, 8.482, 2.969], [5.987, 9.926, 0.988], [3.995, 5.676, 4.996], [3.989, 7.094, 7.091], [6.018, 8.471, 7.051], [6.032, 9.852, 5.018]]}}, "second_layer": {"material": "In0.75Al0.25P", "cell": "one special quasirandom structure of 32 atoms", "unstrained_a_by_Vegards_law_A": 5.78, "mean_strain_in_plane_percent": -2.23, "strain_along_growth_axis_percent": 1.5, "mean_tensile_stress_in_plane_GPa": -3.2, "mean_bond_lengths_A": {"Al–P": 2.367, "In–P": 2.519}, "band_gap_eV": {"HSE06": 1.936, "HSE06 with spin–orbit coupling": 1.926}, "HSE06_valleys_above_conduction_edge_eV": {"X": [0.27, 0.3, 0.0], "Γ": [0.08], "Δ": [0.36, 0.36, 0.08], "L": [0.68, 0.69, 0.33, 0.31]}, "splitting_of_top_two_valence_bands_from_its_parents_under_this_strain_eV": 0.077, "small_cells_own_highest_level_above_the_valence_edge_eV": 0.025, "structure_before_relaxing": {"cell_A": [[7.992, 0.0, 0.0], [0.0, 11.302, 0.0], [0.0, 0.0, 8.286]], "symbols": ["In", "P", "In", "P", "In", "P", "In", "P", "In", "P", "In", "P", "Al", "P", "Al", "P", "In", "P", "In", "P", "Al", "P", "In", "P", "In", "P", "In", "P", "Al", "P", "In", "P"], "positions_A": [[0.0, 0.0, 1.036], [0.0, 1.413, 3.107], [1.998, 2.826, 3.107], [1.998, 4.238, 1.036], [0.0, 0.0, 5.178], [0.0, 1.413, 7.25], [1.998, 2.826, 7.25], [1.998, 4.238, 5.178], [0.0, 5.651, 1.036], [0.0, 7.064, 3.107], [1.998, 8.476, 3.107], [1.998, 9.889, 1.036], [0.0, 5.651, 5.178], [0.0, 7.064, 7.25], [1.998, 8.476, 7.25], [1.998, 9.889, 5.178], [3.996, 0.0, 1.036], [3.996, 1.413, 3.107], [5.994, 2.826, 3.107], [5.994, 4.238, 1.036], [3.996, 0.0, 5.178], [3.996, 1.413, 7.25], [5.994, 2.826, 7.25], [5.994, 4.238, 5.178], [3.996, 5.651, 1.036], [3.996, 7.064, 3.107], [5.994, 8.476, 3.107], [5.994, 9.889, 1.036], [3.996, 5.651, 5.178], [3.996, 7.064, 7.25], [5.994, 8.476, 7.25], [5.994, 9.889, 5.178]]}, "structure_after_relaxing": {"cell_A": [[7.992, 0.0, 0.0], [0.0, 11.302, 0.0], [0.0, 0.0, 8.297]], "symbols": ["In", "P", "In", "P", "In", "P", "In", "P", "In", "P", "In", "P", "Al", "P", "Al", "P", "In", "P", "In", "P", "Al", "P", "In", "P", "In", "P", "In", "P", "Al", "P", "In", "P"], "positions_A": [[0.025, -0.019, 1.02], [0.008, 1.391, 3.117], [2.019, 2.87, 3.169], [2.009, 4.196, 1.038], [0.024, -0.005, 5.202], [-0.001, 1.422, 7.255], [2.021, 2.876, 7.203], [1.997, 4.4, 5.185], [0.016, 5.707, 1.015], [0.002, 6.982, 3.22], [2.014, 8.479, 3.163], [2.002, 9.72, 0.932], [0.015, 5.698, 5.199], [0.097, 7.07, 7.14], [2.015, 8.456, 7.208], [2.099, 9.868, 5.294], [3.973, -0.008, 1.021], [3.982, 1.3, 3.225], [5.968, 2.87, 3.173], [5.984, 4.223, 1.034], [3.975, -0.01, 5.203], [3.996, 1.329, 7.146], [5.969, 2.881, 7.208], [5.993, 4.426, 5.2], [3.981, 5.709, 1.015], [3.994, 6.954, 3.215], [5.978, 8.469, 3.168], [5.993, 9.811, 1.039], [3.98, 5.69, 5.2], [3.898, 7.042, 7.149], [5.979, 8.466, 7.206], [5.896, 9.963, 5.187]]}}, "superlattice_before_relaxing": {"cell_A": [[7.992, 0.0, 0.0], [0.0, 11.302, 0.0], [0.0, 0.0, 32.658]], "symbols": ["Zn", "Se", "Zn", "S", "Zn", "Se", "Zn", "Se", "Zn", "Se", "Zn", "Se", "Zn", "Se", "Zn", "Se", "Zn", "Se", "Zn", "Se", "Mg", "S", "Mg", "Se", "Zn", "Se", "Zn", "Se", "Mg", "Se", "Zn", "Se", "Zn", "Se", "Zn", "S", "Zn", "Se", "Zn", "Se", "Zn", "Se", "Zn", "Se", "Zn", "Se", "Zn", "Se", "Zn", "Se", "Zn", "Se", "Mg", "S", "Mg", "Se", "Zn", "Se", "Zn", "Se", "Mg", "Se", "Zn", "Se", "In", "P", "In", "P", "In", "P", "In", "P", "In", "P", "In", "P", "Al", "P", "Al", "P", "In", "P", "In", "P", "Al", "P", "In", "P", "In", "P", "In", "P", "Al", "P", "In", "P", "In", "P", "In", "P", "In", "P", "In", "P", "In", "P", "In", "P", "Al", "P", "Al", "P", "In", "P", "In", "P", "Al", "P", "In", "P", "In", "P", "In", "P", "Al", "P", "In", "P"], "positions_A": [[0.016, 11.294, 1.009], [0.014, 1.409, 3.0], [1.976, 2.883, 2.942], [1.999, 4.234, 1.004], [0.021, 11.293, 5.016], [0.063, 1.371, 7.04], [2.027, 2.829, 7.13], [1.964, 4.163, 5.044], [0.078, 5.599, 1.007], [0.015, 7.038, 2.994], [1.977, 8.485, 2.991], [2.001, 9.897, 1.002], [0.025, 5.646, 5.02], [0.008, 7.027, 7.047], [1.974, 8.473, 7.045], [1.961, 9.834, 5.019], [3.974, 0.046, 0.955], [3.983, 1.475, 2.944], [6.017, 2.831, 2.985], [5.993, 4.295, 1.045], [3.973, 0.065, 5.072], [3.913, 1.429, 7.1], [5.94, 2.769, 7.061], [6.047, 4.212, 4.985], [3.918, 5.617, 1.009], [3.986, 7.116, 2.932], [6.017, 8.482, 2.969], [5.987, 9.926, 0.988], [3.995, 5.676, 4.996], [3.989, 7.094, 7.091], [6.018, 8.471, 7.051], [6.032, 9.852, 5.018], [0.016, 11.294, 9.041], [0.014, 1.409, 11.032], [1.976, 2.883, 10.973], [1.999, 4.234, 9.036], [0.021, 11.293, 13.048], [0.063, 1.371, 15.072], [2.027, 2.829, 15.162], [1.964, 4.163, 13.076], [0.078, 5.599, 9.038], [0.015, 7.038, 11.026], [1.977, 8.485, 11.023], [2.001, 9.897, 9.033], [0.025, 5.646, 13.052], [0.008, 7.027, 15.078], [1.974, 8.473, 15.077], [1.961, 9.834, 13.051], [3.974, 0.046, 8.986], [3.983, 1.475, 10.975], [6.017, 2.831, 11.016], [5.993, 4.295, 9.077], [3.973, 0.065, 13.104], [3.913, 1.429, 15.132], [5.94, 2.769, 15.093], [6.047, 4.212, 13.016], [3.918, 5.617, 9.041], [3.986, 7.116, 10.963], [6.017, 8.482, 11.001], [5.987, 9.926, 9.02], [3.995, 5.676, 13.028], [3.989, 7.094, 15.123], [6.018, 8.471, 15.083], [6.032, 9.852, 13.05], [0.025, 11.283, 17.084], [0.008, 1.391, 19.181], [2.019, 2.87, 19.233], [2.009, 4.196, 17.101], [0.024, 11.297, 21.266], [7.991, 1.422, 23.318], [2.021, 2.876, 23.267], [1.997, 4.4, 21.249], [0.016, 5.707, 17.078], [0.002, 6.982, 19.284], [2.014, 8.479, 19.227], [2.002, 9.72, 16.996], [0.015, 5.698, 21.263], [0.097, 7.07, 23.204], [2.015, 8.456, 23.272], [2.099, 9.868, 21.358], [3.973, 11.294, 17.084], [3.982, 1.3, 19.289], [5.968, 2.87, 19.236], [5.984, 4.223, 17.098], [3.975, 11.292, 21.267], [3.996, 1.329, 23.21], [5.969, 2.881, 23.272], [5.993, 4.426, 21.264], [3.981, 5.709, 17.079], [3.994, 6.954, 19.278], [5.978, 8.469, 19.231], [5.993, 9.811, 17.103], [3.98, 5.69, 21.264], [3.898, 7.042, 23.213], [5.979, 8.466, 23.27], [5.896, 9.963, 21.251], [0.025, 11.283, 25.381], [0.008, 1.391, 27.478], [2.019, 2.87, 27.53], [2.009, 4.196, 25.398], [0.024, 11.297, 29.563], [7.991, 1.422, 31.615], [2.021, 2.876, 31.564], [1.997, 4.4, 29.546], [0.016, 5.707, 25.375], [0.002, 6.982, 27.581], [2.014, 8.479, 27.524], [2.002, 9.72, 25.293], [0.015, 5.698, 29.56], [0.097, 7.07, 31.501], [2.015, 8.456, 31.569], [2.099, 9.868, 29.655], [3.973, 11.294, 25.381], [3.982, 1.3, 27.586], [5.968, 2.87, 27.533], [5.984, 4.223, 25.395], [3.975, 11.292, 29.564], [3.996, 1.329, 31.507], [5.969, 2.881, 31.568], [5.993, 4.426, 29.561], [3.981, 5.709, 25.376], [3.994, 6.954, 27.575], [5.978, 8.469, 27.528], [5.993, 9.811, 25.4], [3.98, 5.69, 29.561], [3.898, 7.042, 31.51], [5.979, 8.466, 31.567], [5.896, 9.963, 29.548]]}, "superlattice_after_relaxing": {"cell_A": [[7.992, 0.0, 0.0], [0.0, 11.302, 0.0], [0.0, 0.0, 32.658]], "symbols": ["Zn", "Se", "Zn", "S", "Zn", "Se", "Zn", "Se", "Zn", "Se", "Zn", "Se", "Zn", "Se", "Zn", "Se", "Zn", "Se", "Zn", "Se", "Mg", "S", "Mg", "Se", "Zn", "Se", "Zn", "Se", "Mg", "Se", "Zn", "Se", "Zn", "Se", "Zn", "S", "Zn", "Se", "Zn", "Se", "Zn", "Se", "Zn", "Se", "Zn", "Se", "Zn", "Se", "Zn", "Se", "Zn", "Se", "Mg", "S", "Mg", "Se", "Zn", "Se", "Zn", "Se", "Mg", "Se", "Zn", "Se", "In", "P", "In", "P", "In", "P", "In", "P", "In", "P", "In", "P", "Al", "P", "Al", "P", "In", "P", "In", "P", "Al", "P", "In", "P", "In", "P", "In", "P", "Al", "P", "In", "P", "In", "P", "In", "P", "In", "P", "In", "P", "In", "P", "In", "P", "Al", "P", "Al", "P", "In", "P", "In", "P", "Al", "P", "In", "P", "In", "P", "In", "P", "Al", "P", "In", "P"], "positions_A": [[0.018, 11.333, 0.922], [0.023, 1.384, 2.967], [1.977, 2.866, 2.927], [1.998, 4.305, 1.067], [0.023, 11.277, 4.978], [0.065, 1.358, 6.999], [2.032, 2.811, 7.084], [1.968, 4.151, 5.015], [0.089, 5.709, 0.864], [0.01, 7.025, 2.955], [1.975, 8.462, 2.933], [1.998, 9.837, 0.891], [0.022, 5.621, 4.969], [0.01, 7.009, 6.996], [1.977, 8.459, 6.995], [1.967, 9.822, 4.959], [3.983, 0.049, 0.852], [3.978, 1.448, 2.88], [6.019, 2.805, 2.921], [5.994, 4.355, 1.026], [3.974, 0.059, 5.027], [3.92, 1.412, 7.058], [5.943, 2.754, 7.013], [6.041, 4.188, 4.927], [3.908, 5.699, 0.875], [3.99, 7.107, 2.884], [6.019, 8.461, 3.0], [5.997, 9.928, 1.052], [3.993, 5.656, 4.945], [3.989, 7.072, 7.042], [6.016, 8.446, 7.029], [6.028, 9.85, 5.017], [0.017, 11.272, 8.992], [0.017, 1.395, 10.975], [1.981, 2.867, 10.91], [2.002, 4.221, 8.981], [0.024, 11.24, 12.958], [0.06, 1.35, 14.96], [2.03, 2.815, 15.1], [1.965, 4.139, 13.007], [0.079, 5.587, 8.991], [0.018, 7.016, 10.987], [1.983, 8.463, 10.984], [2.005, 9.876, 8.989], [0.025, 5.613, 13.008], [-0.003, 7.057, 15.007], [1.967, 8.53, 15.143], [1.967, 9.796, 13.028], [3.979, 0.026, 8.948], [3.984, 1.454, 10.938], [6.016, 2.816, 10.97], [5.995, 4.277, 9.027], [3.974, 0.027, 13.056], [3.921, 1.394, 15.081], [5.938, 2.755, 15.055], [6.039, 4.194, 12.977], [3.92, 5.6, 8.997], [3.986, 7.085, 10.933], [6.015, 8.454, 10.968], [5.989, 9.902, 8.991], [3.987, 5.65, 13.004], [3.998, 7.14, 15.06], [6.023, 8.54, 15.093], [6.029, 9.832, 12.998], [0.003, 11.264, 17.208], [-0.0, 1.443, 19.238], [2.021, 2.915, 19.217], [2.008, 4.134, 17.006], [0.022, 11.315, 21.306], [7.99, 1.438, 23.361], [2.019, 2.898, 23.293], [1.995, 4.422, 21.266], [-0.004, 5.591, 17.23], [-0.001, 7.007, 19.332], [2.014, 8.504, 19.284], [1.996, 9.782, 17.099], [0.015, 5.729, 21.315], [0.099, 7.092, 23.255], [2.012, 8.479, 23.324], [2.098, 9.887, 21.415], [3.984, 11.282, 17.229], [3.985, 1.347, 19.37], [5.963, 2.921, 19.299], [5.981, 4.134, 17.098], [3.977, 11.307, 21.321], [3.996, 1.35, 23.256], [5.971, 2.9, 23.317], [5.992, 4.462, 21.327], [3.997, 5.613, 17.22], [3.991, 6.973, 19.333], [5.972, 8.502, 19.201], [5.987, 9.806, 17.033], [3.977, 5.717, 21.322], [3.893, 7.066, 23.266], [5.978, 8.487, 23.296], [5.895, 9.97, 21.257], [0.022, 11.306, 25.43], [0.005, 1.399, 27.539], [2.016, 2.881, 27.574], [2.01, 4.21, 25.438], [0.027, 11.335, 29.653], [7.999, 1.423, 31.741], [2.016, 2.877, 31.595], [1.996, 4.418, 29.593], [0.016, 5.723, 25.421], [0.0, 7.004, 27.621], [2.011, 8.501, 27.554], [2.0, 9.746, 25.335], [0.018, 5.726, 29.603], [0.114, 7.029, 31.578], [2.017, 8.419, 31.529], [2.099, 9.89, 29.678], [3.974, 11.315, 25.424], [3.984, 1.315, 27.625], [5.971, 2.885, 27.565], [5.983, 4.243, 25.436], [3.974, 11.321, 29.612], [3.986, 1.329, 31.571], [5.973, 2.845, 31.528], [5.994, 4.451, 29.582], [3.981, 5.729, 25.425], [3.995, 6.98, 27.617], [5.98, 8.502, 27.573], [5.992, 9.83, 25.432], [3.977, 5.716, 29.601], [3.879, 6.989, 31.588], [5.975, 8.381, 31.56], [5.898, 9.981, 29.614]]}, "run_times": ["r²SCAN+rVV10 relaxation of a strained layer in VASP, 2 runs (32 atoms): 1,015 to 1,617 s each on 16 vCPUs (AMD EPYC, Intel Xeon).", "r²SCAN and HSE06 levels of a strained layer in VASP, 2 runs (32 atoms): 1,110 to 1,304 s each on 16 vCPUs (AMD EPYC, Intel Xeon).", "r²SCAN levels of a strained layer, without and with spin–orbit coupling, in VASP, 2 runs (32 atoms): 653 to 776 s each on 16 vCPUs (AMD EPYC, Intel Xeon).", "r²SCAN relaxation of the superlattice in VASP, 2 runs (128 atoms): 2,637 to 4,308 s each on 60 vCPUs (AMD EPYC)."]}